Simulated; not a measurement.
{"formula": "Nb3Co3N", "space_group": "Fd-3m", "property": "plasma frequency and Fermi velocity", "method": {"name": "r²SCAN", "program": "The DFT code and BoltzTraP2 26.3.1", "known_error": "In our tests on 28 metals, its plasma frequencies missed the measured ones by 13% in the median and were mostly too high, most of all in the magnets Fe and FeSn, at 1.7 and 2.6 times the measured."}, "notes": ["BoltzTraP2 interpolated the bands from 165 irreducible k-points. The sums over the Fermi surface are at 300 K, without spin–orbit coupling. The plasma frequency is Drude's, unscreened. All electrons are taken to have one mean free path λ, which isn't calculated. Correlations that make electrons heavier are left out.", "These are the figures of the magnetic order that is given, and can change much with that order.", "The remaining notes are on the crystal's structure and ground state.", "r²SCAN can give a metal moments that are too large, or that the real one lacks, and can choose the wrong order.", "r²SCAN puts the magnetic metals Cr, Fe and Co too low in energy beside many of their compounds, so this crystal's energy above the hull may be too high."], "values": {"plasma_frequency_eV": 2.28, "rms_fermi_velocity_1e5_m_per_s": 1.76, "resistivity_times_mean_free_path_1e-16_ohm_m2": 18.8, "spin_polarisation_of_current_percent": 26}, "structure": {"origin_choice": 2, "cell": {"a": 11.293}, "sites": [["Nb", "48f", 0.4303, 0.125, 0.125], ["Co", "16c", 0, 0, 0], ["Co", "32e", 0.2024, 0.2024, 0.2024], ["N", "16d", 0.5, 0.5, 0.5]], "relaxed_in": "r²SCAN", "starting_structure": "a calculated one from the Alexandria database"}, "ground_state": {"method": "r²SCAN", "program": "dft", "energy_above_hull_meV_per_atom": 19, "magnetic_order": "ferromagnetic"}, "notes_on_the_results": {"notes": ["The mean plasma frequency is 1.81 eV for the majority spin and 1.38 eV for the minority spin, which add in squares. In these sums the two spins have 0.51 and 0.31 states per eV and atom, with root-mean-square velocities of 1.78 and 1.73 × 10⁵ m/s. With one relaxation time, the current's spin polarisation is 26%, in favour of the majority spin."]}, "run_times": {"this_property": ["r²SCAN single point with band energies, 10 runs (28 atoms, 7×7×7 k-mesh, spin-polarised): from 48 s (bands at 16 k-points) to 4.2 min (bands at 160 k-points) on 16 vCPUs (Intel Xeon), summing to 23 min.", "BoltzTraP2, band interpolation and Boltzmann transport, 4 runs (28 atoms, 37 bands): from 7 s (35 irreducible k-points) to 12 s (165 irreducible k-points) on 4 vCPUs (AMD EPYC), summing to 37 s.", "Together these used 6.2 vCPU-hours."]}}